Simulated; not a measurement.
{"formula": "Sr2Au3ZnSn4", "space_group": "P-4m2", "property": "electric field gradients and quadrupole couplings", "method": {"name": "r²SCAN", "program": "dft", "known_error": "These runs use's own PAW data, which differ from the ground state's."}, "notes": ["The gradients are for atoms at rest. Vzz is the tensor's principal value of largest size. A coupling is the size of eQVzz/h, for the isotope's tabulated quadrupole moment Q (Stone, IAEA, INDC(NDS)-0833, 2021). A site's number counts its element's sites in the structure's order.", "Spin–orbit coupling is left out, which can move the gradients at and beside Au and Sn. In our tests it moved some heavy elements' by next to nothing, and Bi's in Bi₂Se₃ by over half."], "caution": "Some of these results are doubtful; see the notes after them.", "structure": {"cell": {"a": 4.607, "c": 11.694}, "sites": [["Sr", "2g", 0, 0.5, 0.243], ["Au", "1a", 0, 0, 0], ["Au", "2g", 0, 0.5, 0.6407], ["Zn", "1b", 0.5, 0.5, 0], ["Sn", "1c", 0.5, 0.5, 0.5], ["Sn", "1d", 0, 0, 0.5], ["Sn", "2g", 0, 0.5, 0.8698]], "relaxed_in": "r²SCAN", "starting_structure": "a calculated one from the Alexandria database"}, "values": {"sites": {"Sr": {"Vzz_1e21_V_per_m2": 2.65, "asymmetry": 0.15, "isotope": "87Sr", "quadrupole_coupling_size_MHz": 19.6, "highest_NQR_line_MHz": 3.25}, "Au1": {"Vzz_1e21_V_per_m2": -9.68, "asymmetry": 0.0, "Vzz_axis": "along c", "isotope": "197Au", "quadrupole_coupling_size_MHz": 128, "highest_NQR_line_MHz": 64.0}, "Au2": {"Vzz_1e21_V_per_m2": -10.5, "asymmetry": 0.0, "Vzz_axis": "along c (towards a neighbouring Sn)", "isotope": "197Au", "quadrupole_coupling_size_MHz": 139, "highest_NQR_line_MHz": 69.5}, "Zn": {"Vzz_1e21_V_per_m2": -3.28, "asymmetry": 0.0, "isotope": "67Zn", "quadrupole_coupling_size_MHz": 9.66, "highest_NQR_line_MHz": 2.9}, "Sn1": {"Vzz_1e21_V_per_m2": -13.4, "asymmetry": 0.0}, "Sn2": {"Vzz_1e21_V_per_m2": -12.0, "asymmetry": 0.0}, "Sn3": {"Vzz_1e21_V_per_m2": 2.21, "asymmetry": 0.18}}}, "ground_state": {"method": "r²SCAN", "program": "dft", "energy_above_hull_meV_per_atom": 0, "magnetic_order": "none"}, "notes_on_the_results": {"notes": ["By Löwdin's projections in the DFT code, Au1's d orbitals hold 9.67 electrons, and dxy + dx²−y² − (dxz + dyz)/2 − dz² is +0.02, with z along the axis of Vzz; Au2's d orbitals hold 9.62 electrons, and dxy + dx²−y² − (dxz + dyz)/2 − dz² is +0.01, with z along the axis of Vzz. These counts move charge from anions to cations, so they compare only between sites with like neighbours, and to about 0.03 electron. A positive imbalance makes Vzz more positive, but uneven p orbitals, which aren't counted, often outweigh it.", "The gradient at Au1 and Au2 is less sure than the known error says. Those of linear gold(I) were 11 to 38% too small, and those of square-planar gold(III) up to 1.9 mm/s off, most of all where the measured one is near zero.", "At Sr, Zn, Sn1, Sn2 and Sn3, a coarser mesh of k-points may change the gradient by up to a quarter, or by 0.04 × 10²¹ V/m² where it is small."]}, "run_times": {"this_property": ["r²SCAN single point with electric field gradients (10 atoms, 1,620 k-points): 5.2 min on 4 vCPUs (Intel Xeon).", "r²SCAN single point with electric field gradients on a coarser k-mesh as a check (10 atoms, 768 k-points): 73 s on 4 vCPUs (Intel Xeon).", "r²SCAN single point (10 atoms, 384 k-points): 42 s on 4 vCPUs (AMD EPYC).", "Together these used 29 vCPU-minutes."]}}